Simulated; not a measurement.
{"formula": "Y3MnPt12", "space_group": "P4/mmm", "property": "altermagnetism and spin splitting", "method": {"name": "r²SCAN", "program": "dft", "known_error": "Its classing of a given order agreed with a second analysis for all 137 antiferromagnets in our tests, so it is as sure as the calculated order and structure."}, "notes": ["In the calculated order, spins are opposed in half of the Mn–Mn pairs at 4.06 Å and in all at 5.74 Å. The real crystal's pattern can be another.", "The values leave out spin–orbit coupling.", "The remaining notes are on the crystal's structure and ground state.", "r²SCAN can give a metal moments that are too large, or that the real one lacks, and can choose the wrong order."], "structure": {"cell": {"a": 4.058, "c": 16.182}, "sites": [["Y", "1a", 0, 0, 0], ["Y", "2g", 0, 0, 0.2557], ["Mn", "1b", 0, 0, 0.5], ["Pt", "1c", 0.5, 0.5, 0], ["Pt", "1d", 0.5, 0.5, 0.5], ["Pt", "2h", 0.5, 0.5, 0.2562], ["Pt", "4i", 0, 0.5, 0.128], ["Pt", "4i", 0, 0.5, 0.3849]], "relaxed_in": "r²SCAN", "starting_structure": "a calculated one from the Alexandria database"}, "values": {"is_altermagnet": false, "largest_spin_moment_within_a_sphere_μB": 4.18}, "ground_state": {"method": "r²SCAN", "program": "dft", "energy_above_hull_meV_per_atom": 16, "magnetic_order": "antiferromagnetic"}, "notes_on_the_results": {"notes": ["It isn't an altermagnet, since a translation takes one spin's atoms to the other's, which makes the two spins' bands the same at every k-point. None of the orders that were searched is one."]}}